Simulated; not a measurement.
{"formula": "YMnInS3", "space_group": "Pnma", "property": "band gap", "method": {"name": "HSE06, without phonons or spin–orbit coupling", "program": "dft", "known_error": "In our tests on eight chalcogenides of divalent manganese, HSE06 missed the measured gap by 0.3 eV on average, and was about 1 eV too narrow in the one oxide."}, "notes": ["HSE06 with spin–orbit coupling isn't set up here for magnets.", "Spin–orbit coupling, which is left out, may change this gap.", "Coordinates of k are in the reciprocal axes of the conventional cell.", "The remaining notes are on the crystal's structure and ground state.", "r²SCAN+rVV10 can choose the wrong magnetic order, or give one to a crystal that really has none."], "values": {"band_gap_eV": 2.12, "gap_type": "indirect", "valence_top_at": "Γ", "conduction_bottom_at": "zone-boundary point k = (0, 0.5, 0)", "least_direct_gap_eV": 2.49, "least_direct_gap_at": "Γ", "band_gap_with_spin_orbit_eV": null}, "structure": {"cell": {"a": 13.666, "b": 3.956, "c": 10.922}, "sites": [["Y", "4c", 0.0251, 0.25, 0.1545], ["Mn", "4c", 0.4648, 0.25, 0.9086], ["In", "4c", 0.2455, 0.25, 0.4717], ["S", "4c", 0.1015, 0.25, 0.9262], ["S", "4c", 0.3567, 0.25, 0.7364], ["S", "4c", 0.4327, 0.25, 0.1207]], "relaxed_in": "r²SCAN+rVV10", "starting_structure": "a calculated one from the Open Quantum Materials Database"}, "ground_state": {"method": "r²SCAN+rVV10", "program": "dft", "energy_above_hull_meV_per_atom": 96, "band_gap_eV": 1.47, "magnetic_order": "antiferromagnetic"}, "run_times": {"this_property": ["HSE06 single point with band energies (24 atoms, 12 k-points, bands at 8 k-points, spin-polarised): 2.1 min on 32 vCPUs (Intel Xeon)."]}}